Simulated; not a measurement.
{"formula": "Ti3Al", "space_group": "Pm-3m", "property": "electron–phonon coupling and superconductivity", "method": {"name": "An attempt at harmonic phonons and their coupling to the electrons by linear response in r²SCAN, without spin–orbit coupling, and then at the isotropic Eliashberg equations, with an assumed μ* of 0.13, the conventional value (arXiv:cond-mat/9604124), which we take at the phonons' root mean square energy", "program": "dft", "known_error": "In our tests on 39 superconductors it gave 0.3 to 5.5 times the measured transition temperature, and typically 1.3 times, on 20 its λ was typically 1.5 times the value inferred from experiment, and a few metals that hardly superconduct, or don't, got transitions of up to 12 K."}, "notes": ["Spin fluctuations are left out, and if they are strong here they would lower the transition, or remove it."], "caution": "Some of these results are doubtful; see the notes after them.", "values": {"electron_phonon_coupling_lambda": null, "superconducting_temperature_K": null}, "structure": {"cell": {"a": 4.048}, "sites": [["Ti", "3c", 0, 0.5, 0.5], ["Al", "1a", 0, 0, 0]], "relaxed_in": "r²SCAN", "starting_structure": "a calculated one from the Alexandria database"}, "ground_state": {"method": "r²SCAN", "program": "dft", "energy_above_hull_meV_per_atom": 28, "magnetic_order": "antiferromagnetic"}, "notes_on_the_results": {"notes": ["No value is given. The ground state has moments, which a run in PBEsol didn't keep, and this calculation is of the crystal without them.", "The run's numbers follow all the same. They may be far off.", "The DFT code relaxed the crystal again in r²SCAN, where its volume is 0.5% smaller. Linear response gave its harmonic phonons and their coupling to the electrons, on a mesh that stands for a supercell 12 Å wide. The electrons' smearing of 0.4 eV, with which the phonons were calculated, can hide a weak charge-density wave. For the sums over the Fermi surface, the phonons and their coupling were interpolated onto a much denser mesh.", "Coupling: λ = 0.56, with 0.99 states per eV per atom at r²SCAN's Fermi level. The phonons that couple have a logarithmic mean of 19.3 meV and a root mean square of 23.1 meV, so λ⟨ω²⟩ = 302 meV². That product goes inversely as the mass of the atoms that move, so it weighs light atoms most, and compares the strength of scattering only between crystals of like masses. The highest phonon is 38.5 meV.", "Phonons under 22.0 meV give half of λ. By wavevector, the 31% of the zone that couples most strongly gives half. The three lowest of the 12 branches give 46%. By the atoms that move, Ti gives 0.50 and Al gives 0.06.", "Transition: the isotropic Eliashberg equations give 2.5 K with an assumed repulsion of μ* = 0.13 at the phonons' root mean square energy, 3.9 K with 0.10 and 1.5 K with 0.16. McMillan's formula gives 2.9 K, and Allen and Dynes's 2.9 K.", "The anisotropic equations, which let the gap vary over the Fermi surface as it can in a clean crystal, and follow the density of states away from the Fermi level, give 2.6 K. At a quarter of that temperature, the middle 90% of the states at the Fermi level have gaps of 0.27 to 0.47 meV, a spread of 51% of their mean.", "The coupling makes the electrons 1 + λ = 1.56 times as heavy, and with that their heat capacity over the temperature is γ = 14.59 mJ/(mol K²) per formula unit. The bands alone give a plasma energy of E = 3.3 eV and a Fermi speed of v = 0.26 × 10⁶ m/s, in the mean over directions. Without defects, the London penetration depth is then ħc√(1 + λ)/E = 75 nm. Mitrović's fit gives a superconducting gap of Δ = 0.384 meV for the isotropic transition, and so a coherence length of ħv/(πΔ(1 + λ)) = 91.7 nm.", "With an eighth of the points on the mesh for the Fermi surface, λ comes out 7% higher, and the transition within 0.1 K. That is usually mostly the coarser mesh's own error, and no error bar. The full mesh's density of states is within 3% of the converged one. The phonons' own mesh wasn't refined. The phonons were calculated directly at none of the wavevectors that would double the primitive cell, so an instability there could be missed.", "The remaining notes are on the crystal's structure and ground state.", "The crystal lies 28 meV per atom above another structure of this formula, one from the Materials Project in space group P6_3/mmc.", "DFT often gives a metal weak moments that the real one lacks, so this one's may not be real.", "In its magnetic order, a distortion strains the crystal by up to 0.4%, which is averaged out in the structure that is given."]}, "run_times": {"this_property": ["r²SCAN single point (4 atoms, 128 k-points): 5 s on 4 vCPUs (Intel Xeon).", "r²SCAN relaxation, 2 runs (4 atoms): 9 s (9×9×9 k-mesh, 5 steps) and 13 s (3,456 k-points, 2 steps) on 4 vCPUs (Intel Xeon).", "r²SCAN DFPT electron–phonon coupling with its ground state, Boltzmann resistivity and Eliashberg equations (4 atoms, 9×9×9 k-mesh, 3×3×3 q-mesh, 24×24×24 fine k- and q-mesh): 3.2 min on 16 vCPUs (Intel Xeon).", "Together these used 54 vCPU-minutes."]}}